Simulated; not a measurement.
{"formula": "Cd2B2O5", "space_group": "P-1", "property": "Seebeck coefficient against doping and temperature", "of": {"carriers": "electrons"}, "method": {"name": "Boltzmann equation at a constant relaxation time, on HSE06's bands with spin–orbit coupling, as our own script fitted them to its levels and r²SCAN's", "program": "The DFT code and BoltzTraP2 26.3.1", "known_error": "In our only tests with gaps over 1 eV in r²SCAN, on three oxides and TiCoSb, whose gaps reach 2.2 eV, it fell short of all 14 measured coefficients, typically by a third."}, "notes": ["BoltzTraP2 interpolated the bands from 353 k-points that symmetry leaves distinct, and misses further points near the edges by about 2 meV.", "Each mass is that of one parabolic band with as many electrons and the same conductivity or Seebeck coefficient.", "The values without an axis are for grains of all orientations side by side. In so low a symmetry the axes are the conductivity's principal ones, which are found anew at each doping and temperature.", "While one sign of carrier conducts, the coefficient depends on how the relaxation time changes with energy, and not on its length. The second set of values has scattering in proportion to the density of states, which in doped crystals missed measurements by more, nearly always falling short, and sometimes had the wrong sign.", "The highest power factor is sought among the dopings of 10¹⁷ to 10²¹ per cm³ that give the coefficient the carriers' own sign, and leave the Fermi level within 0.5 eV of the gap.", "Doping only moves the Fermi level in the static crystal's bands, which is crude at 10²¹ per cm³. Phonon drag and polarons are left out, and whether the crystal can be so doped or so heated isn't calculated.", "The remaining notes are on the crystal's structure and ground state.", "The gap in r²SCAN is typically 20 to 30% too narrow, by our tests."], "caution": "Some of these results are doubtful; see the notes after them.", "values": {"net_doping_per_cm3": [1e+18, 1e+19, 1e+20, 1e+21], "seebeck_coefficient_microvolt_per_K": {"300 K": [-389, -200, -62, null], "600 K": [-479, -284, -114, null], "900 K": [-533, -336, -155, null]}, "seebeck_coefficient_with_scattering_by_density_of_states_microvolt_per_K": {"300 K": [-341, -158, -39, null], "600 K": [-431, -238, -79, null], "900 K": [-483, -288, -113, null]}, "seebeck_coefficient_by_axis_microvolt_per_K": {"best conducting": {"300 K": [-390, -200, -62, null], "600 K": [-480, -285, -115, null], "900 K": [-534, -337, -156, null]}, "second": {"300 K": [-389, -200, -61, null], "600 K": [-479, -284, -114, null], "900 K": [-532, -335, -153, null]}, "third": {"300 K": [-389, -199, -62, null], "600 K": [-479, -284, -114, null], "900 K": [-532, -336, -154, null]}}, "conductivity_over_relaxation_time_1e18_per_ohm_m_s": {"300 K": [0.063, 0.62, 6.0, null], "600 K": [0.061, 0.61, 5.9, null], "900 K": [0.059, 0.59, 5.8, null]}, "conductivity_over_relaxation_time_by_axis_1e18_per_ohm_m_s": {"best conducting": {"300 K": [0.067, 0.67, 6.5, null], "600 K": [0.066, 0.66, 6.4, null], "900 K": [0.065, 0.64, 6.3, null]}, "second": {"300 K": [0.063, 0.62, 5.9, null], "600 K": [0.061, 0.61, 5.8, null], "900 K": [0.059, 0.59, 5.7, null]}, "third": {"300 K": [0.058, 0.57, 5.5, null], "600 K": [0.056, 0.56, 5.4, null], "900 K": [0.055, 0.55, 5.3, null]}}, "fermi_level_above_the_conduction_band_bottom_eV": {"300 K": [-0.05, 0.02, 0.17, null], "600 K": [-0.16, -0.03, 0.16, null], "900 K": [-0.29, -0.1, 0.13, null]}, "conductivity_mass_in_electron_masses": {"300 K": [0.45, 0.45, 0.47, null], "600 K": [0.46, 0.46, 0.48, null], "900 K": [0.47, 0.48, 0.49, null]}, "seebeck_mass_in_electron_masses": {"300 K": [0.44, 0.44, 0.45, null], "600 K": [0.45, 0.45, 0.46, null], "900 K": [0.45, 0.45, 0.46, null]}, "highest_power_factor_over_relaxation_time_1e10_W_per_m_K2_s": {"300 K": 2.8, "600 K": 7.7, "900 K": 14}, "doping_at_that_power_factor_per_cm3": {"300 K": 3e+19, "600 K": 8e+19, "900 K": 1e+20}, "seebeck_coefficient_at_that_power_factor_microvolt_per_K": {"300 K": -129, "600 K": -131, "900 K": -134}, "gap_of_these_bands_eV": 4.35}, "structure": {"cell": {"a": 3.45, "b": 6.372, "c": 9.965, "alpha": 105.72, "beta": 90.78, "gamma": 91.82}, "sites": [["Cd", "2i", 0.2257, 0.3473, 0.0924], ["Cd", "2i", 0.2495, 0.7764, 0.6255], ["B", "2i", 0.3227, 0.8745, 0.1813], ["B", "2i", 0.3284, 0.3274, 0.656], ["O", "2i", 0.2007, 0.0802, 0.1981], ["O", "2i", 0.2569, 0.2922, 0.5177], ["O", "2i", 0.2713, 0.705, 0.0645], ["O", "2i", 0.2737, 0.524, 0.7495], ["O", "2i", 0.4767, 0.1527, 0.6999]], "relaxed_in": "r²SCAN", "starting_structure": "a measured one from the Crystallography Open Database"}, "ground_state": {"method": "r²SCAN", "program": "dft", "energy_above_hull_meV_per_atom": 0, "magnetic_order": "none"}, "notes_on_the_results": {"notes": ["The bands are r²SCAN's, corrected by a fit to HSE06's own levels at 56 k-points. Near the edges the fit misses a point that is left out of it by about 7 meV, on average.", "The bands have a gap of 4.35 eV, against a gap of 3.17 eV in r²SCAN with spin–orbit coupling.", "Within 0.3 eV of their bottom, the conduction bands have minima at Γ (one valley). Near the valence band's top the fit misses one of HSE06's own levels by 25 meV.", "A null Seebeck coefficient at one doping is where the Fermi level would lie over 0.5 eV beyond the gap, which wasn't calculated."]}, "run_times": {"this_property": ["r²SCAN+SOC single point with band energies, 6 runs (18 atoms, 48 k-points): from 19 s (bands at 14 k-points) to 62 s (bands at 91 k-points) on 16 vCPUs (Intel Xeon), summing to 4.6 min.", "Gaussian-process model of a hybrid's correction to the bands, 4 runs: 2 to 3 s each on 4 vCPUs (AMD EPYC), summing to 9 s.", "HSE06+SOC single point with band energies, 4 runs (18 atoms, 24 k-points, light settings): from 2.1 min to 4.2 min (both of those: bands at 12 k-points) on 16 vCPUs (Intel Xeon), summing to 12 min.", "BoltzTraP2, band interpolation and Boltzmann transport (18 atoms, 12 bands, 353 irreducible k-points): 5 s on 4 vCPUs (AMD EPYC).", "BoltzTraP2, band interpolation and search for valleys (18 atoms, 12 bands, 353 irreducible k-points): 3 s on 4 vCPUs (AMD EPYC).", "Together these used 4.4 vCPU-hours."]}}